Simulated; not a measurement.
{"formula": "SrAs", "space_group": "P-62m", "property": "point defect", "of": {"defect": "C on As's site", "site": ["As", "2e", 0, 0, 0.298]}, "method": {"name": "HSE06 supercell at one k-point, with the atoms held where r²SCAN+rVV10 left them after a search in PBEsol, and corrected for its size", "program": "VASP 6.6.1, with our DFT code for the band gap and the permittivities, and pydefect 0.10.1 for the correction", "known_error": "Only two deep acceptors' levels were checked, which were 0.06 and 0.13 eV deeper than measured."}, "notes": ["Charges from +3 to −1 were calculated, in a supercell of 48 atoms whose images lie 10.3 Å apart. There, at one mean-value k-point, away from Γ, VASP relaxed 18 defect structures with PBEsol, and then, with r²SCAN+rVV10, the best at each charge that the defect held. A relaxation stops, often at its first step in the second functional, once it is predicted to gain under 4 meV more in the first or 8 meV in the second, and that gain is counted. One that runs out of steps may have up to 50 meV left. The size correction (after Kumagai and Oba) uses a static permittivity of 9.4 to 15.6 by axis. Of two sites it is on the one that is lowest at a charge of −1, by 0.10 eV in PBEsol. Its other charges were started only there, and on another site its levels may differ.", "Each charge's spin was chosen at a k-point that splits degenerate levels, and in PBEsol unless another came close there, so a higher one may be the true one. Only the nearest neighbours are listed, so longer bonds may be left out."], "caution": "The crystal's structure or ground state is in some doubt; see the notes after the results.", "structure": {"cell": {"a": 8.268, "c": 6.188}, "sites": [["Sr", "3f", 0.3116, 0, 0], ["Sr", "3g", 0.646, 0, 0.5], ["As", "2e", 0, 0, 0.298], ["As", "4h", "1/3", "2/3", 0.2076]], "relaxed_in": "r²SCAN+rVV10", "starting_structure": "a calculated one from the Materials Project"}, "values": {"host_band_gap_eV": 0.65, "stable_charges": [1, 0], "transition_levels": [{"charges": "+1/0", "above_valence_band_eV": 0.54, "below_conduction_band_eV": 0.12}]}, "ground_state": {"method": "r²SCAN+rVV10", "program": "our DFT code", "energy_above_hull_meV_per_atom": 0, "magnetic_order": "none"}, "notes_on_the_results": {"notes": ["VASP then ran HSE06 on three of the defect's structures and on the perfect cell, with the atoms held. Those are the states that were stable in r²SCAN or might become so, and the hybrid hasn't tested any other charge. The valence-band top is the perfect cell's highest level, moved by r²SCAN's step from its k-point to the true top, and the gap of 0.7 eV is HSE06's by our DFT code.", "As the Fermi level rises through the gap, the defect's charge goes from +1 to 0. (+1/0) lies 0.54 eV above the valence-band top and 0.12 eV below the conduction-band bottom. No negative state was found to be stable in the gap (though the crossing (0/−1) lies only 0.44 eV inside the conduction band).", "Counting from the valence-band top, the study from r²SCAN+rVV10's energies, in the same gap, has (+1/0) at 0.49 eV.", "At a charge of 0, with one unpaired electron and 66% of the atoms' spin on one C, it has 1 As at 1.99 Å, where As had 1 As at 2.50 Å, and lies 0.4 Å off the site. At a charge of +1, with two unpaired electrons and 63% of the atoms' spin on one C, it has 1 As at 1.91 Å, where As had 1 As at 2.50 Å.", "The remaining notes are on the crystal's structure and ground state.", "In r²SCAN+rVV10, a gap as narrow as this crystal's is often half the real one, or less."]}, "run_times": {"this_property": ["Our DFT code, r²SCAN single point, 2 runs (12 atoms): 14 s (36 k-points) and 22 s (150 k-points) on 4 vCPUs (AMD EPYC).", "Our DFT code, r²SCAN single point with band energies (12 atoms, 80 k-points, bands at 64 k-points): 15 s on 16 vCPUs (AMD EPYC).", "Our DFT code, r²SCAN single point with band energies, 3 runs (12 atoms, 80 k-points): from 16 s (bands at 6 k-points) to 21 s (bands at 12 k-points) on 4 vCPUs (AMD EPYC), summing to 54 s.", "Our DFT code, HSE06 single point with band energies (12 atoms, 80 k-points, bands at 1 k-point): 72 s on 16 vCPUs (AMD EPYC).", "Our DFT code, r²SCAN DFPT Γ-point phonons, permittivity and Born charges with their ground state (12 atoms, 80 k-points, 252-point k-mesh for the density and further k-points of its own for the field's response): 2.8 min on 16 vCPUs (AMD EPYC).", "pydefect, finite-size charge corrections, 19 runs: 2 to 3 s each on 4 vCPUs, summing to 42 s.", "Its runs, timed or not, include those on the perfect crystal, and the semilocal search for the defect's structures."]}}